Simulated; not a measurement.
{"property": "core-level binding energies and their shifts (XPS)", "surface": "amorphous Al₂O₃ with 7.2 OH per nm²", "species": "SiF2 (silicon difluoride), adsorbed whole. Its Si is bonded to 1 O of the surface. It accepts 1 hydrogen bond. Within the slab 1 O–H bond opened and 1 O–H bond formed.", "structure_from": "r²SCAN+rVV10 in our DFT code relaxed it, after a search with a learned potential. It's the lowest structure found in which the adsorbate stays whole, and its reactions, which may lead lower, weren't searched for. In that functional it lies at -1.85 eV from the clean slab and the free adsorbate.", "series": ["Core levels after adsorption of SiF2 on hydroxylated amorphous oxides, changing the oxide"], "slab": "The slab was cut from a glass that the learned potential PET-MAD-S 1.6 quenched from the melt, and that r²SCAN+rVV10 relaxed to zero stress. Its lower part is held, and carries three split water molecules. That potential placed the water, and annealed the slab, and r²SCAN+rVV10 then chose among several forms. Here its cell has 36 Al, 61 O, 14 H, Si and 2 F in all, on 1.11 nm², which makes 0.90 of the added species per nm². This is one patch of 1.1 nm² of one glass, whose sites differ from each other and from other patches'. The clean face is metastable, as a rearranged form of a slab of 111 atoms lies about 1.0 eV lower in r²SCAN+rVV10.", "definition": "A binding energy is the energy that takes one electron out of that atom's core shell, with the other electrons relaxed and the nuclei held, as in the main line of an X-ray photoelectron spectrum (XPS). It counts from the clean face's vacuum level, with the substrate's own lines held where they are on the clean face, as spectra are aligned in practice. A measured spectrum counts from the sample's Fermi level, and so lies several eV lower, so it's the distances between the lines here, the substrate's included, that compare with one. A shift is this line less the other, so that a positive one is a higher binding energy. Its initial-state part is the change in the depth of the shell's Kohn–Sham level without a hole, and its final-state part is the rest, which is negative where the hole is better screened. Satellites, multiplets and vibrations are left out.", "method": "Plane-wave PAW DFT in VASP 6.6.1, in r²SCAN, HSE06 and PBEsol, all on that one structure, with a cutoff of 450 eV, real-space projectors, Gaussian smearing of 0.05 eV, the Γ point, and the Coulomb kernel cut off across the vacuum. The PAW files are Al_GW, O, H, Si_GW and F. Each energy is the difference of two self-consistent total energies, with and without the hole (ΔSCF). The hole is spherical and has no spin, and the rest of the core is frozen. The runs have no spin. The electron leaves the slab. Our own classical correction turns the thin slab, with a hole in every cell, into a thick solid with one hole. It treats the hole as a charge in a layered dielectric (after Komsa and Pasquarello, Phys. Rev. Lett. 110, 095505, 2013), whose permittivity is the slab's own answer to a field in r²SCAN. With a hole the bands' fillings are held, with few or no empty bands, so VASP's warnings of too few bands and of their order are expected. The energy is minimised until a step gains under 3 meV, or for at most 16 steps (twice, if those still gain over 30), in PBEsol from the ground state's orbitals, and then in each other functional from the last one's. That aims at the state which grows out of the ground state, though where the hole pulls an empty level down, electrons can drift into it. Charges are Bader's, from critic2, and count the hole's own. They're only a rough guide to a shift, since a hole makes its atom's basin swell, and the border between two atoms of one element moves easily. So a species' gain of Bader electrons overstates what the hole draws from the slab, most of all where its atom is bonded to the surface. A bond here is a distance within about 0.4 Å of the sum of two covalent radii.", "scale": "The calculation gives only differences, so each functional is made to match one measured line of each element, which no shift depends on: Si 2p3/2 at 107.1 eV in SiH4 gas (our estimate from the 107.3 eV that Ozaki et al., 2016 give for Si 2p, which we take for the doublet's centre); F 1s at 694.31 eV in HF gas (as given by Beach, 1985); O 1s at 539.9 eV in H2O gas (as given by Ozaki et al., 2016); Al 2p3/2 at 72.7 eV from the Fermi level in aluminium (as given by Preobrajenski et al., 2021), with HSE06 made to match r²SCAN on AlCl3 gas instead. ", "known_errors": "Our lab check was on OH, water and small molecules on oxides, half of them on TiO₂. r²SCAN missed 14 measured shifts between two lines of one element in one sample by 0.30 eV on average, or 11% of their mean size (HSE06 by 0.31 eV and PBEsol by 0.29 eV), and by 1.1 at most, and had the right sign in 14 of the 14 of 0.2 eV or more. It missed 4 distances between lines of unlike elements by 0.34 eV on average, or 0.16% (HSE06 by 0.26 eV and PBEsol by 0.53 eV), and by 0.5 at most. That met our own marks. It had no case like this one, with such a species on this sort of substrate, so these values' errors may be larger. The scale of Al is set in a metallic crystal, and carries over to other materials less well. On such scales r²SCAN's binding energies of gases were off from measurements by -0.1 to +0.1 eV for Sn, -1.2 to -0.3 eV for Ti, -1.1 to -0.3 eV for Cr, +0.3 to +0.4 eV for Fe and +0.2 to +0.9 eV for Co (at most 0.3%), and no other element was tested. A distance between such a line and another element's has that error too, and shifts between like compounds should be surer. On the molecules by which we chose the PAW files, r²SCAN's shifts differed on average from those of all-electron PySCF, whose whole core relaxes, by 0.18 eV for Si (7%; 6 molecules; 0.11 eV in the final-state part alone), 0.03 eV for F (3%; 8 molecules; 0.01 eV in the final-state part alone), 0.03 eV for O (2%; 8 molecules; 0.05 eV in the final-state part alone) and 0.15 eV for Al (6%; 6 molecules; 0.09 eV in the final-state part alone). In tests on a few insulators and semiconductors, a line moved by 0.03 eV on average and 0.16 at most with the holes twice as far apart, at the same coverage (21 holes, in PBEsol); by 0.03 eV on average and 0.10 at most with a thicker slab (9 holes, in PBEsol); by 0.01 eV on average and 0.08 at most with a finer k-mesh (15 holes, in PBEsol); by 0.03 eV on average and 0.13 at most with a cutoff of 600 eV and exact projectors (9 holes, in r²SCAN). Between our thin slabs of one compound, the distance of the substrate's own lines from each other varies by up to about 0.4 eV (0.7 in SrTiO₃). No shift of a surface species from a free molecule was checked against measurements, and such a one also has the error of the face's vacuum level. The lines are for this coverage, and include the field of the species in the other cells. In three PBEsol tests outside metals, a quarter of the coverage moved a line by 0.14 to 0.37 eV, or 14 to 27% of the species' change to the vacuum level. A line also depends on its structure: bonds 0.02 Å shorter moved one molecule's Hf 4f by 0.22 eV.", "substrate": {"about": "Its own lines are of a hole on one atom near the clean slab's middle, which is only 5 Å under its outermost atoms, moved by their initial-state shifts to the mean of that element's atoms there.", "binding_energy_eV": {"Al 2p3/2": {"r²SCAN": 79.2, "HSE06": 79.16, "PBEsol": 78.93}, "O 1s": {"r²SCAN": 536.03, "HSE06": 535.99, "PBEsol": 536.04}}, "standard_deviation_of_those_atoms'_levels_in_r²SCAN_eV": {"Al": 0.38, "O": 0.44}, "electronic_permittivity_in_the_slab's_middle_in_r²SCAN": 2.8, "change_of_the_vacuum_level_from_the_clean_face's_in_r²SCAN_eV": 0.24}, "lines": [{"line": "Si 2p3/2", "atom": "Si1", "which_is": "Si in SiF2, bonded to 2 F, and to O of the surface", "atoms_like_it_with_itself": 1, "bond_lengths_ang": {"F": [1.65, 1.68], "surface O": [1.85]}, "height_over_the_clean_face's_outermost_heavy_atom_ang": 0.3, "binding_energy_eV": {"r²SCAN": 107.16, "HSE06": 107.27, "PBEsol": 107.07}, "shifts": [{"from": "free SiF2's Si bonded to 2 F", "eV": {"r²SCAN": -3.05, "HSE06": -3.09, "PBEsol": -3.11}, "initial-state_part_in_r²SCAN_eV": -1.31, "final-state_part_in_r²SCAN_eV": -1.74}], "in_r²SCAN": {"bader_charge_without_and_with_the_hole_e": [1.74, 2.18], "species'_gain_of_bader_electrons_with_the_hole": 0.28, "correction_for_the_hole's_images_already_included_eV": 2.99}}, {"line": "F 1s", "atom": "F2", "which_is": "F in SiF2, bonded to Si", "atoms_like_it_with_itself": 2, "bond_lengths_ang": {"Si": [1.65]}, "hydrogen_bonds": ["accepted from O, 1.97 Å from the H"], "height_over_the_clean_face's_outermost_heavy_atom_ang": 0.4, "binding_energy_eV": {"r²SCAN": 690.76, "HSE06": 690.65, "PBEsol": 690.7}, "shifts": [{"from": "free SiF2's F bonded to Si", "eV": {"r²SCAN": -2.46, "HSE06": -2.46, "PBEsol": -2.51}, "initial-state_part_in_r²SCAN_eV": -1.23, "final-state_part_in_r²SCAN_eV": -1.23}], "in_r²SCAN": {"bader_charge_without_and_with_the_hole_e": [-0.88, -0.06], "species'_gain_of_bader_electrons_with_the_hole": 0.12, "range_of_the_like_atoms'_initial-state_shifts_from_this_one_eV": [0.0, 0.2], "correction_for_the_hole's_images_already_included_eV": 3.01}}, {"line": "O 1s", "atom": "O3", "which_is": "surface O bonded to H and Al, and to Si of the species", "atoms_like_it_with_itself": 1, "bond_lengths_ang": {"H": [0.96], "Al": [1.85], "species Si": [1.85]}, "height_over_the_clean_face's_outermost_heavy_atom_ang": -0.2, "binding_energy_eV": {"r²SCAN": 538.42, "HSE06": 538.36, "PBEsol": 538.33}, "shifts": [{"from": "the substrate's own line", "eV": {"r²SCAN": 2.39, "HSE06": 2.37, "PBEsol": 2.29}, "initial-state_part_in_r²SCAN_eV": 1.63, "final-state_part_in_r²SCAN_eV": 0.76}], "in_r²SCAN": {"bader_charge_without_and_with_the_hole_e": [-1.49, -0.92], "correction_for_the_hole's_images_already_included_eV": 2.94}}, {"line": "O 1s", "atom": "O4", "which_is": "surface O bonded to H and 2 Al", "atoms_like_it_with_itself": 1, "bond_lengths_ang": {"H": [1.01], "Al": [1.79, 1.8]}, "hydrogen_bonds": ["donated to O, 1.65 Å from the H"], "height_over_the_clean_face's_outermost_heavy_atom_ang": -2.5, "binding_energy_eV": {"r²SCAN": 538.08, "HSE06": 538.07, "PBEsol": 537.97}, "shifts": [{"from": "the substrate's own line", "eV": {"r²SCAN": 2.04, "HSE06": 2.07, "PBEsol": 1.93}, "initial-state_part_in_r²SCAN_eV": 1.46, "final-state_part_in_r²SCAN_eV": 0.58}], "in_r²SCAN": {"bader_charge_without_and_with_the_hole_e": [-1.57, -0.92], "correction_for_the_hole's_images_already_included_eV": 2.63}}, {"line": "O 1s", "atom": "O5", "which_is": "surface O bonded to 3 Al", "atoms_like_it_with_itself": 1, "bond_lengths_ang": {"Al": [1.77, 1.8, 1.92]}, "hydrogen_bonds": ["accepted from O, 1.65 Å from the H"], "height_over_the_clean_face's_outermost_heavy_atom_ang": -2.9, "binding_energy_eV": {"r²SCAN": 535.99, "HSE06": 535.95, "PBEsol": 536.06}, "shifts": [{"from": "the substrate's own line", "eV": {"r²SCAN": -0.04, "HSE06": -0.04, "PBEsol": 0.01}, "initial-state_part_in_r²SCAN_eV": -0.16, "final-state_part_in_r²SCAN_eV": 0.12}], "in_r²SCAN": {"bader_charge_without_and_with_the_hole_e": [-1.63, -0.94], "correction_for_the_hole's_images_already_included_eV": 2.62}}], "agreement_of_the_functionals": {"shifts_whose_sign_they_agree_on": 4, "shifts_whose_sign_they_disagree_on": 0, "other_shifts_within_0.1_eV_of_zero_in_one_or_more": 1, "their_mean_span": "0.08 eV, or 4% of the shifts' mean size"}, "clean_face's_top_atoms'_binding_energies_in_r²SCAN_eV": ["O bonded to H and 2 Al, 1.3 Å deep: 537.32", "O bonded to H and 2 Al, 2.4 Å deep: 537.54", "O bonded to H and Al, 0.0 Å deep: 536.31", "O bonded to H and Al, 0.5 Å deep: 537.19", "O bonded to H and 3 Al, 2.9 Å deep: 537.35", "O bonded to 3 Al, 2.8 Å deep: 535.97", "O bonded to 3 Al, 2.8 Å deep: 536.76", "O bonded to 2 Al, 2.5 Å deep: 535.84"], "structure": {"about": "In Å, with z along the outward normal. The atoms with lines are numbered, and the rest of the species and the slab's nearest atoms follow.", "cell_ang": [[10.363, 0.0, 0.0], [-0.074, 10.699, 0.0], [0.0, 0.0, 22.0]], "atoms": ["Si1 0.00 0.00 0.00", "F2 -0.92 -1.36 0.14", "O3 -1.45 1.08 -0.42", "O4 1.29 2.33 -2.76", "O5 -1.14 1.50 -3.21", "F 0.38 -0.25 -1.62", "H -1.38 1.92 0.03", "H 0.36 1.95 -2.67", "Al -1.94 2.99 -3.73", "Al 0.97 4.01 -3.26", "Al -0.88 -0.18 -3.82", "Al 2.20 1.15 -3.77", "Al -2.51 1.09 -1.94", "H -2.53 -2.48 -0.11", "O -2.28 -0.58 -2.65", "O -3.01 2.78 -2.17", "H 2.48 -1.81 -1.77", "O -0.73 4.15 -2.99", "O 3.19 2.21 -4.74", "O -1.91 -0.09 -5.35", "O 1.00 0.08 -4.34", "H -0.44 -3.53 -1.55", "O -3.22 -2.71 -0.74", "O -4.05 0.20 -1.27", "O -1.58 3.17 -5.60", "O 1.18 4.26 -4.99", "O -0.31 -1.86 -4.03", "O 2.20 5.17 -2.68", "O 2.58 -2.02 -2.72", "O 3.76 0.52 -3.06"]}, "run_times": ["the ground state of a slab in VASP, in PBEsol and then r²SCAN and then HSE06, with its answer to a field (114 atoms): 787 s on 16 vCPUs (AMD EPYC).", "a core hole of a slab in VASP, in PBEsol and then r²SCAN and then HSE06, 5 runs (114 atoms): 299 to 472 s each on 16 vCPUs (AMD EPYC, Intel Xeon)."]}